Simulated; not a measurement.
{"formula": "KNiPaS4", "space_group": "P-1", "property": "refractive index and optical absorption", "method": {"name": "r²SCAN by independent particles, moved to HSE06's gap, without excitons, local fields, phonons or spin–orbit coupling", "program": "dft", "known_error": "We have no test on magnets, and in our tests on 54 other crystals with direct gaps over 1.2 eV, it missed the refractive index measured below the gap by 3% on average."}, "notes": ["HSE06 can open a false gap in a magnetic chalcogenide, pnictide or intermetallic compound of V, Cr, Fe, Co or Ni that is really a metal, or make a real gap far too wide: in one of our tests three times the measured one.", "The onsets share the error of HSE06's gap. In our tests on 44 magnetic insulators of 3d metals, HSE06 missed the measured gap, mostly an edge of absorption, by 0.7 eV on average, and was usually too wide.", "The remaining notes are on the crystal's structure and ground state.", "Few compounds of Pa have been made, so a missing competing phase is likelier than usual.", "r²SCAN can choose the wrong magnetic order, or give one to a crystal that really has none."], "caution": "Some of these results are doubtful; see the notes after them.", "values": {"refractive_index_at_long_wavelengths": 2.56, "electronic_permittivity": 6.56, "refractive_index_at_589_nm": 3.03, "refractive_index_at_589_nm_by_polarisation": {"nearly perpendicular to the ab plane": 2.52, "at 31° from b": 3.19, "at 22° from a": 3.33}, "birefringence_at_long_wavelengths": 0.409, "birefringence_at_589_nm": 0.805, "abbe_number": null, "onset_of_direct_absorption_at_1_per_μm_eV": 2.19, "onset_above_band_gap_eV": 0.05, "onset_of_direct_absorption_at_10_per_μm_eV": 2.39, "direct_absorption_at_589_nm_per_μm": 0, "efficiency_of_an_ideal_solar_cell_0.5_μm_thick_by_direct_absorption_percent": 18.3}, "structure": {"cell": {"a": 6.493, "b": 6.548, "c": 8.647, "alpha": 87.81, "beta": 71.27, "gamma": 80.26}, "sites": [["K", "2i", 0.2442, 0.2414, 0.4476], ["Ni", "2i", 0.2439, 0.7346, 0.1675], ["Pa", "2i", 0.2348, 0.197, 0.9432], ["S", "2i", 0.0186, 0.5077, 0.1849], ["S", "2i", 0.024, 0.9834, 0.79], ["S", "2i", 0.4535, 0.7459, 0.3241], ["S", "2i", 0.4581, 0.7891, 0.9135]], "relaxed_in": "r²SCAN", "starting_structure": "a calculated one from the Alexandria database"}, "ground_state": {"method": "r²SCAN", "program": "dft", "energy_above_hull_meV_per_atom": 42, "magnetic_order": "antiferromagnetic"}, "notes_on_the_results": {"notes": ["Every transition is moved up by 1.30 eV, which makes the least direct gap 2.16 eV, as in HSE06. The band gap in HSE06 is 2.14 eV, and without phonons nothing is absorbed between the two.", "The transition across r²SCAN's least direct gap is forbidden or nearly so: its Kane energy 2|p|²/m is under 0.01 eV. No transition at that point up to 3.0 eV higher has a mean Kane energy of 1 eV.", "Some polarisation reaches 1 per μm at 2.19 eV, and at 2.30 eV all of them do, a spread of 0.12 eV. The first polarisation lies at 24° from b and the last at 40° from c, 87° apart.", "Up to 9 eV, the mean ε₂, smoothed by 0.1 eV, has a peak of 7.1 at 3.8 eV.", "The mean index rises by 0.2764 from 656 to 486 nm, for an Abbe number of 7.4, which doesn't count, since the crystal absorbs at or near those wavelengths.", "Sunlight (AM1.5G) offers 11.7 mA/cm² above the band gap of 2.14 eV, of which a film 500 nm thick on a mirror, with no reflection at its front, absorbs 10.8. With only the radiative loss of a perfect absorber with that gap, a film's efficiency would be 18.3%. That is as uncertain as the absorption near the edge.", "The shift exceeds the gap that it corrects, so the strength of the absorption near the edge is uncertain. Where that absorption is strong, the index is uncertain too, even at long wavelengths. In a magnet one shift for all transitions is crude, and those within an ion's own shell, which colour many such crystals, are missing. If p, d or f levels of Pa form a band edge, spin–orbit coupling mixes them, which can brighten a weak or forbidden transition, though not one that parity forbids, and can shrink the spread between polarisations. r²SCAN misplaces the f levels of Pa, so the transitions from or to them are unreliable.", "The remaining notes are on the crystal's structure and ground state.", "The crystal's relaxation began in space group P2_1/m with 14 atoms in the primitive cell, and didn't keep that symmetry.", "Without a U, the gap in r²SCAN of a compound with moments on an open d shell can be several times too narrow."]}, "run_times": {"this_property": ["HSE06 single point with band energies (28 atoms, 16 k-points, bands at 6 k-points, spin-polarised): 33 min on 32 vCPUs (Intel Xeon).", "r²SCAN single point with independent-particle optics, 2 runs (28 atoms, 72 k-points, spin-polarised): 3.7 min (1 k-point for the optics, 110 empty bands) and 68 min (193 empty bands, k·p interpolation between the k-points) on 16 vCPUs (Intel Xeon).", "Together these used 36 vCPU-hours."]}}